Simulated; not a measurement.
{"formula": "Hf4C2AsP", "space_group": "P-6m2", "property": "optical response and colour of a metal", "method": {"name": "r²SCAN", "program": "dft", "known_error": "In our tests on 21 metals, its reflectance near 633 nm missed the measured one by 4 percentage points in the median, but by 19 to 28 in copper, TiN and AuAl₂, and in an earlier test by 38 in VN."}, "notes": ["The spectrum is that of independent particles, without local fields or spin–orbit coupling. The free electrons' damping isn't calculated, but taken as 0.1 eV. The transitions between bands are smeared by 0.1 eV, and their lifetimes, which would smooth peaks and dips, are left out.", "A reflectance is a flat surface's at normal incidence, and the colour is that of its mirror reflection in daylight. They and ε are means over polarisations. The film is free-standing and has that mean ε, and the sunlight is AM1.5G. The sphere is far smaller than the wavelength, and a value for a range is a mean over photon energy. The dip is the lowest clear local minimum from 390 to 750 nm, and its place is only rough.", "The lowest plasmon is taken as the first energy at which ε₁ rises through zero with an ε₂ under 2, or under 5 if that zero is sharp. The strongest peak of energy loss can lie far higher. Over 8 eV ε₁ often grazes zero, so the plasmon can be many eV wide, and another zero could have counted. Its energy hasn't been tested against measurement."], "values": {"unscreened_plasma_energy_of_free_electrons_eV": 4.41, "least_unscreened_plasma_energy_over_polarisations_eV": 1.77, "polarisation_of_plasmon_and_onset": "across c", "lowest_plasmon_eV": 20.23, "interband_onset_eV": null, "reflectance_percent": {"450 nm": 39, "550 nm": 40, "633 nm": 43, "650 nm": 43}, "permittivity_at_633_nm": {"ε1": 8.3, "ε2": 14}, "dip_in_reflectance": {"wavelength_nm": 480, "reflectance_percent": 38}, "interband_ε2": {"0.5 eV": 17, "0.75 eV": 6.8, "1 eV": 5.3, "1.25 eV": 7.2, "1.5 eV": 11, "2 eV": 13, "3 eV": 16, "5 eV": 9.1}, "colour_CIELAB": {"L*": 70, "a*": 3, "b*": 1, "C*": 3}, "sunlight_absorbed_by_an_opaque_piece_percent": 52, "daylight_through_a_10_nm_film_percent": 33, "width_of_hyperbolic_range_eV": 0.41, "absorption_of_a_small_sphere_in_water_um2_per_um3": {"400 to 700 nm": 12, "700 to 1350 nm": 8.3}, "mean_interband_ε2_from_800_to_2500_nm": 8.4}, "structure": {"cell": {"a": 3.435, "c": 12.139}, "sites": [["Hf", "2g", 0, 0, 0.357], ["Hf", "2h", "1/3", "2/3", 0.1524], ["C", "2i", "2/3", "1/3", 0.2534], ["As", "1a", 0, 0, 0], ["P", "1d", "1/3", "2/3", 0.5]], "relaxed_in": "r²SCAN", "starting_structure": "a calculated one from the Open Quantum Materials Database"}, "ground_state": {"method": "r²SCAN", "program": "dft", "energy_above_hull_meV_per_atom": 50, "magnetic_order": "none"}, "notes_on_the_results": {"notes": ["The free electrons' plasma energy is 4.41 eV (5.3 across c and 1.8 along c). The plasmon is given for light polarised across c, where the crystal conducts best. That polarisation's ε₁ first rises through zero at 1.34 eV, but with an ε₂ of 10 that is too damped to count as a plasmon. The lowest zero that is sharp, or has little loss, is the plasmon at 20.23 eV.", "Up to 8 eV, the mean ε₂ of the transitions between bands has a local peak of 16 at 3.1 eV. For light polarised across c, the ε₂ of the transitions between bands is already over 1 at 0.3 eV, the lowest energy that is looked at, so no onset is given. A clear window, in which it stays under 1 just above the plasmon, is looked for only where the plasmon lies under 5 eV.", "At 633 nm, depending on the polarisation, it reflects 40% across c and 49% along c, a contrast of 9 points.", "Between 0.5 and 5 eV, a small sphere of it in water absorbs with its most prominent peak at 1.19 eV, where its cross-section for each volume is 11 μm² per μm³ and ε is −3.9 + 8.4i for the polarisation that absorbs most. By 5 eV that cross-section has risen further, to 44. The sphere's plasmon needs ε₁ near −3.5 and a small ε₂.", "From 0.69 eV to 1.10 eV the crystal is hyperbolic: ε₁ is negative for one polarisation and positive for another, and in both larger in size than ε₂. The loss matters least at 0.84 eV, where ε is −30 + 9.8i across c and 16 + 5.9i along c. Its lower end is set by the positive ε₁, and just beyond it ε is 9.2 + 9.3i along c. Its upper end is set by the negative ε₁, and just beyond it ε is −7.4 + 7.6i across c."]}, "run_times": {"this_property": ["r²SCAN single point with independent-particle optics (8 atoms, 676 k-points, 125 bands, k·p interpolation between the k-points): 86 s on 4 vCPUs (AMD EPYC)."]}}